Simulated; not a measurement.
{"subject": "Segregation of Mg in place of Ru to the coincidence interface of RuAl(110) with O-terminated α-quartz SiO2(0001)", "series": ["Guests in place of Ru at the coincidence interface of RuAl(110) with O-terminated α-quartz SiO2(0001), in which the guest changes", "Mg in place of Ru at the interfaces of RuAl (CsCl type), in which the other material or the faces that meet changes"], "method": "Plane-wave PAW r²SCAN, at a cutoff of 540 eV, with no spin–orbit coupling, zero-point energy or entropy. The periodic cell has 234 sites and one guest for every 1.26 nm² of the interface, 8.4 Å from its images. Its size is fixed, and its second interface, whose atoms are held, is 13.8 Å away across the RuAl. The learned potential PET-MAD proposed forms at the interface from 70 starts. r²SCAN relaxed 4 of those forms, mostly the likeliest to be lowest. The perfect crystal, in a cell of 128 sites, was searched likewise. Throughout, the perfect crystal included, the guest replaces one Ru atom. It may prefer another sort of site, which isn't compared here. A guest beside a vacancy wasn't tried, and a large one may lie lower there. Nor was it tried on the sites of the SiO2 or inside that, where it may lie lower. Relaxations ran to 0.015 eV/Å, looser than the program's default, on 3 k-points with a Gaussian smearing of 0.25 eV. Each energy is a single point on 19 k-points, at a smearing of 0.15 eV, with a search for lower electronic states, extrapolated to no smearing. In those the program solves a few k-points and interpolates to the rest, which isn't its default, and the search's trials take a coarser mesh. The other cells' meshes are about as dense. The other methods are such single points on r²SCAN's lowest structures, scaled to their own volume of RuAl: PBEsol (510 eV, lengths × 0.9975) and RPBE (510 eV, lengths × 1.0131). Neighbours are an element's atoms up to 1.25 times as far as its nearest. A segregation energy is a form's energy less that of the guest's lowest form in the perfect crystal, so a negative one means that the interface binds it. Whether the guest would dissolve or precipitate isn't tested.", "known_errors": "In our tests on 6 cases at interfaces, twice the area moved the lowest segregation energy by 0.04 eV on average (8% of the mean size, and at most 0.11 eV), and the change in the work of separation by 0.07 eV on average (8% of the mean size, and at most 0.18 eV). Harder searches on other potentials found a form over 0.05 eV lower, in the bulk or at the interface, in none of 20 random cases, and on the faces in 4 of 20. None of those tests had a compound wire or SiO2. ", "lab_check": "Too few measurements could be compared to pass or fail our segregation energies at interfaces. Against the only one, a loosely measured enthalpy at Al's interface with Al₂O₃, r²SCAN bound the guest too weakly, by 57% of the measured size.", "clean_interface": {"method": "r²SCAN", "surface_cells_of_wire_and_partner": [10, 6], "angle_between_their_shortest_lattice_vectors_deg": 0.0, "wire_strain_percent": 0, "partner_principal_strains_percent": [1.1, -1.0], "wire_thickness_A": 13.8, "partner_thickness_A": 10.7, "wire_atoms_in_a_full_layer": 20, "wire_atoms_added_at_the_interface": 12, "wires_outer_layers": [{"atoms": 12, "spacing_from_the_partners_first_layer_A": 1.12}], "pairs_across_the_interface": {"Al-O": {"shortest_A": 1.73, "within_2.24_A": {"pairs_per_nm2": 15.1, "mean_A": 1.89}}, "Al-Si": {"shortest_A": 2.64, "within_2.78_A": {"pairs_per_nm2": 0.8, "mean_A": 2.64}}, "Ru-O": {"shortest_A": 2.17, "within_2.54_A": {"pairs_per_nm2": 1.6, "mean_A": 2.18}}, "Ru-Si": {"shortest_A": 3.04, "within_3.08_A": {"pairs_per_nm2": 0.8, "mean_A": 3.04}}}, "work_of_separation_J_m2": 6.27, "parted_face": "The faces keep the interface's own arrangement or number of atoms, so they aren't both perfect.", "work_of_adhesion_against_a_perfect_face_J_m2": 5.44, "work_of_parting_one_layer_within_the_wire_J_m2": 3.55, "bonds_that_the_partners_bare_face_formed_A": {"O-O": [1.61, 1.61, 1.61, 1.61, 1.61, 1.62]}, "partner": "Every layer of it has distorted, by 0.17 to 1.03 Å.", "doubts": ["Some of these results are doubtful; see the notes after them."], "found_by": "learned potentials' searches over translations and the number of the wire's formula units, with the lowest forms relaxed in r²SCAN. The orientation and termination were chosen, and the interface was kept sharp.", "antisites": "The clean interface already has Ru on sites of the crystal's Al (2.4 to 2.6 Å from the plane). Sites here are named by their atoms in the clean cell. So a guest or vacancy in such an atom's place is really on the other sublattice, and its binding includes that antisite's removal, while the other element in its place restores the crystal's order.", "notes_on_the_results": {"doubts": ["It has an electronic state 0.10 eV a cell below the one in which it was relaxed."]}}, "doubts": ["Some of these results are doubtful; see the notes after them."], "in_the_perfect_crystal": [{"form": "in place of Ru", "r²SCAN": {"site_without_the_guest": {"neighbours": "8 Al at a mean 2.58 Å and 6 Ru at a mean 2.98 Å", "Voronoi_volume_A3": 13.3}, "guest_to_neighbours_A": {"Al": [2.74, 2.74, 2.74, 2.74, 2.74, 2.74, 2.74, 2.74], "Ru": [2.91, 2.91, 2.91, 2.91, 2.91, 2.91]}, "guest_Voronoi_volume_A3": 14.7, "largest_move_of_the_host_A": 0.16, "guest_Bader_charge_e": 1.57}}], "at_the_interface": [{"form": "in place of Ru, 0.2 Å from the plane", "such_places_per_nm2": 0.79, "r²SCAN": {"site_without_the_guest": {"neighbours": "1 O at a mean 2.19 Å, 3 Ru at a mean 2.65 Å and 5 Al at a mean 2.63 Å", "Voronoi_volume_A3": 14.9}, "guest_off_that_site_A": 0.77, "guest_to_neighbours_A": {"O": [1.97, 2.07]}, "guest_Voronoi_volume_A3": 15.5, "largest_move_of_the_host_A": 1.14, "guest_Bader_charge_e": 1.67, "segregation_energy_eV": -3.18}}, {"form": "in place of Ru, 0.8 Å from the plane (the roomiest site)", "such_places_per_nm2": 0.79, "r²SCAN": {"site_without_the_guest": {"neighbours": "1 O at a mean 2.17 Å, 3 Ru at a mean 2.59 Å and 5 Al at a mean 2.79 Å", "Voronoi_volume_A3": 15.2}, "guest_off_that_site_A": 0.39, "guest_to_neighbours_A": {"O": [1.95], "Ru": [2.57, 2.69, 2.93]}, "guest_Voronoi_volume_A3": 16.7, "largest_move_of_the_host_A": 0.68, "guest_Bader_charge_e": 1.58, "segregation_energy_eV": -2.19}}, {"form": "in place of Ru, 1.9 Å from the plane", "such_places_per_nm2": 0.79, "r²SCAN": {"site_without_the_guest": {"neighbours": "7 Ru at a mean 2.59 Å, 5 Al at a mean 2.97 Å and 2 O at a mean 3.45 Å", "Voronoi_volume_A3": 14.8}, "guest_off_that_site_A": 0.66, "guest_to_neighbours_A": {"O": [2.24], "Ru": [2.6, 2.68, 2.73, 2.83, 2.85, 2.98, 3.13], "Al": [2.73, 2.83, 2.94]}, "guest_Voronoi_volume_A3": 15.9, "largest_move_of_the_host_A": 0.53, "guest_Bader_charge_e": 1.61, "segregation_energy_eV": -1.54}}, {"form": "in place of Ru, 2.6 Å from the plane (the tightest site)", "such_places_per_nm2": 0.79, "r²SCAN": {"site_without_the_guest": {"neighbours": "5 Al at a mean 2.58 Å and 8 Ru at a mean 2.82 Å", "Voronoi_volume_A3": 13.3}, "guest_to_neighbours_A": {"Ru": [2.58, 2.64, 2.72, 2.74, 2.77, 2.96, 3.0, 3.09], "Al": [2.6, 2.62, 2.7, 2.71, 2.86], "O": [3.49, 3.93]}, "guest_Voronoi_volume_A3": 14.2, "largest_move_of_the_host_A": 0.19, "guest_Bader_charge_e": 1.57, "segregation_energy_eV": -0.05}}], "lowest_form": {"segregation_energy_eV": {"r²SCAN": -3.18, "PBEsol": -3.31, "RPBE": -3.03}, "agreement": "The methods agree on the sign. In r²SCAN, PBEsol and RPBE the interface binds the guest. They span 0.28 eV, or 8% of the largest."}, "cohesion": {"method": "The cell is parted between its two materials by 13 Å of vacuum, with a dipole correction, and relaxed. The change in the work of separation is the guest's energy on the faces less that in its lowest form at the interface (Rice and Wang's measure), so a positive one strengthens it and a negative one embrittles it. This is ideal brittle parting, with no plasticity, and it matters only as far as the guest gathers there. r²SCAN relaxed 3 of the potential's forms on the faces. The two materials stay joined at the cell's second interface.", "lab_check": "This sort missed its lab check, of the sign of a guest's effect on adhesion. With the guest in the lowest form that counted on either face, r²SCAN (in some cases r²SCAN+rVV10) had the right sign in 12 of 13 cases where it lowers a measured adhesion, and in 6 of 11 where it raises one (3 of 11 before we found values on oxides' faces unsound, and stopped counting them). With the guest kept on the wire's face those were 9 of 13 and 9 of 11. Most of the measurements are loose, and a bare face can be far more reactive than a real one.", "doubts": ["The bare oxygen-rich face is far more reactive than a real one, and the lowest way of pairing its oxygens wasn't searched for.", "Some of these results are doubtful; see the notes after them."], "with_the_guest_on_the_face_of_the_wire": {"form": "in place of Ru, 1.7 Å beneath the outermost plane of the face of RuAl", "r²SCAN": {"site_without_the_guest": {"neighbours": "7 Ru at a mean 2.63 Å and 5 Al at a mean 2.96 Å", "Voronoi_volume_A3": 15.6}, "guest_to_neighbours_A": {"Ru": [2.62, 2.62, 2.66, 2.66, 2.81, 2.83, 2.86], "Al": [3.01, 3.09, 3.09, 3.24, 3.24]}, "guest_Voronoi_volume_A3": 20.5, "largest_move_of_the_host_A": 0.62, "guest_Bader_charge_e": 1.57, "change_in_work_function_eV": 0.02, "segregation_energy_eV": -1.55}, "change_in_work_of_separation_eV_per_guest": {"r²SCAN": 1.63, "PBEsol": 1.92, "RPBE": 1.65}, "at_this_coverage": {"r²SCAN": {"J_m2": 0.21, "percent_of_the_clean_work": 3.3}}, "agreement": "The methods agree on the sign. In r²SCAN, PBEsol and RPBE it raises the work of this parting, which may not be the easiest. They span 0.29 eV, or 15% of the largest."}, "with_the_guest_on_the_face_of_the_other_material": "No value is given. That parting may be the easier one.", "notes_on_the_results": {"doubts": ["In r²SCAN and RPBE, on the faces, the cell without the guest is magnetic, which may be an artefact.", "The clean RuAl parts more easily within itself, so this isn't where the joint would break, and its own atoms may also gain by staying on the other face.", "So its faces are metastable, and the value of a guest that disturbs them is unsure by up to about 1.3 eV."]}}, "structure": {"about": "The lowest form at the interface, relaxed in r²SCAN, in Å, from the guest outwards. The interface is normal to z.", "cell": [[0.0, 8.436, 0.0], [-14.914, 0.0, 0.0], [-0.48, -0.466, 24.499]], "atoms": "Mg 0.00 0.00 0.00; O -1.57 0.71 0.96; O 1.42 -1.07 1.07; Al 1.26 0.05 -2.45; Ru -0.36 -1.88 -2.01; Al 1.39 -2.39 -0.24; Al -1.71 2.24 -0.10; O -0.21 2.83 0.94; Ru -0.42 2.02 -2.29; Si -2.45 -0.28 1.90; Al -2.12 -2.25 -0.38; Ru -2.21 0.04 -2.29; Si 2.64 -0.26 1.79; Al 1.12 2.99 -0.43; O 1.94 1.08 2.36; O -1.44 -0.97 2.98; O -3.10 -1.42 0.94; O 3.77 0.04 0.62; Ru 2.53 2.19 -2.26; Ru 2.59 -2.09 -2.33; O 1.44 -3.86 0.81; O -0.76 -3.39 2.38; Ru -0.51 -0.05 -4.30; Al 4.09 -1.42 -0.51; Si -0.90 -2.34 3.63; Al 4.03 1.82 -0.29; Si 0.37 4.01 1.91; O -3.58 0.57 2.65; Si 1.65 1.97 3.69; Ru -3.48 2.16 -2.11; O 3.41 -1.00 3.00; O 0.45 1.35 4.57; Ru -3.55 -2.20 -2.33; Ru 0.89 -4.05 -2.43; O 1.16 3.43 3.18; O 0.57 -2.19 4.29; Al 4.08 0.12 -2.61; Ru -1.66 -4.15 -2.25; Al 1.07 2.05 -4.47; Al 1.06 -2.10 -4.47; O -2.06 2.11 4.15; Ru 2.54 -0.01 -4.53; Al -4.89 -1.80 -0.13; O 4.28 2.80 1.14; Al -1.97 2.04 -4.41; Al -1.91 -2.18 -4.38; Ru -3.48 3.99 -0.52; Ru -4.82 -0.01 -2.33; Si -3.58 1.87 3.62; Al -5.28 1.48 -0.21; Si -0.98 1.64 5.28; Ru -3.45 -0.08 -4.42; O -5.71 -0.08 0.77; O 3.02 2.11 4.51; O -4.16 3.13 2.76; O -1.91 -2.91 4.75; O -4.78 -3.39 0.87; Si 4.14 -2.34 3.57; O 4.48 -3.24 2.26; Ru -0.44 4.12 -4.48; O -1.40 0.26 6.00; Si 1.67 -2.72 5.36; O 3.08 -3.01 4.59; Al 4.05 4.21 -2.35; Ru 5.50 -2.07 -2.31; Al 4.04 2.11 -4.46; Ru 5.61 2.12 -2.22; Al 4.03 -2.11 -4.50; O -4.40 -2.40 4.23; Ru 2.51 4.20 -4.44; Al 1.00 -0.04 -6.59; Si 5.28 3.88 1.74; O -6.14 2.73 0.98; O -4.50 1.52 4.90; Si -5.31 3.87 1.86; Al -1.90 -0.06 -6.57; Ru -0.46 2.07 -6.53; Ru -3.37 4.15 -4.31; Ru -0.46 -2.19 -6.50; O 1.80 -1.58 6.49; Si -3.36 -2.69 5.43; Al -4.93 2.10 -4.44; Si 4.21 1.48 5.41; O -0.87 2.82 6.37; Al -4.97 -2.19 -4.48; Al -5.14 4.20 -2.40; O -6.29 -1.04 3.12; O 3.74 0.07 6.04; Ru -6.43 -2.12 -2.23; Ru 5.58 -0.01 -4.53; Ru -6.48 2.08 -2.33; O 6.96 -1.46 1.14; O 5.51 1.18 4.50; Si -6.98 -0.41 1.81; Al 6.85 -2.46 -0.29; O 5.52 -2.04 4.37; Ru 2.53 2.07 -6.58; Ru 2.53 -2.14 -6.59; Al 7.01 -0.04 -2.34; O -3.33 -1.44 6.46; O 1.22 -4.10 6.07; O 7.06 0.89 2.30; Si -5.95 -2.45 3.81; O 6.06 3.25 3.01; Si -2.34 -0.36 7.17; Ru -3.44 2.02 -6.52; Ru -3.42 -2.14 -6.51; O 6.47 -4.15 0.64; Si 2.75 -0.49 7.19; Al 4.03 -0.03 -6.60; Si 6.64 1.85 3.54; Ru -6.38 -0.03 -4.43; Al 7.25 2.88 -0.30; O -6.26 -3.75 2.89; Al 1.08 4.17 -6.60; Al -1.99 4.16 -6.59; O 1.89 0.72 7.81; Si 0.16 3.78 7.17; Ru 5.45 4.21 -4.52; Al -4.96 -0.05 -6.61; Si -5.96 1.70 5.56; O -3.83 -4.01 6.23; O 4.49 2.51 6.62; O -3.20 0.84 7.79; Al 6.95 -4.16 -2.57; O -6.97 2.18 4.41; O -0.60 -3.39 7.82; O -1.51 -1.07 8.35; Al 6.98 2.10 -4.51; Al 7.01 -2.13 -4.47; Ru -0.48 -0.04 -8.69; Al 4.00 4.19 -6.63; Ru 5.50 2.08 -6.61; Ru 5.50 -2.14 -6.60; Ru -6.42 4.18 -4.51; O 0.85 2.98 8.36; Si 6.51 -2.51 5.57; O -6.87 -2.61 5.11; O -6.50 0.31 6.18; Al 0.99 -2.14 -8.68; Al 1.04 2.05 -8.70; Ru 2.52 -0.05 -8.69; Al -1.96 2.07 -8.68; Al -1.93 -2.17 -8.67; Al -4.89 4.18 -6.56; O 3.60 -1.13 8.39; Ru -3.41 -0.05 -8.68; Si 1.58 1.71 9.05; O -5.88 2.82 6.71; Ru -6.41 2.07 -6.57; Si -0.96 -2.42 9.06; Ru -6.43 -2.15 -6.58; O 6.10 -3.97 6.09; O 6.50 -1.43 6.78; O 4.23 -3.58 7.85; Ru -0.43 4.16 -8.66; Si -4.85 3.88 7.36; Al 7.01 -0.03 -6.63; Si 5.24 3.77 7.26; Al 3.97 2.07 -8.70; Al 4.03 -2.16 -8.73; Si -3.46 1.78 9.08; O -4.03 3.19 8.55; Ru 2.50 4.19 -8.72; Al -4.90 2.06 -8.67; Al -4.93 -2.15 -8.68; Ru -3.44 4.17 -8.66; O 0.67 0.94 10.19; Si 4.10 -2.50 9.06; O 0.25 -2.00 10.07; Ru 5.48 -0.04 -8.70; O -5.72 -3.35 7.99; Si -7.40 -0.33 7.36; O -2.16 2.06 10.00; O 6.60 0.79 8.06; Al 6.97 4.18 -6.58; O 2.84 2.26 9.90; O -6.39 -0.90 8.48; O -2.00 -3.20 10.04; Al 1.00 -0.04 -10.74; Ru -6.42 -0.04 -8.70; O 6.20 3.30 8.48; Al -1.96 -0.06 -10.84; O 3.03 -3.10 10.13; Ru -0.48 2.06 -10.82; O -4.56 1.04 10.04; Ru -0.46 -2.15 -10.86; Si -5.84 -2.24 9.15; Ru 5.50 4.17 -8.70; O -4.54 -2.10 10.08; Ru 2.48 -2.14 -10.82; Al 6.99 -2.15 -8.69; Al 7.00 2.06 -8.70; Ru 2.54 2.05 -10.90; Si 6.49 1.89 9.21; O 5.43 -2.15 9.91; Al 4.02 -0.05 -10.81; Ru -6.43 4.17 -8.64; Ru -3.43 -2.18 -10.82; Ru -0.70 -0.57 11.55; Al -1.85 4.21 -10.69; Al 1.01 4.17 -10.84; Ru -3.46 2.15 -10.95; O 5.34 1.50 10.32; Al -4.86 -0.04 -10.74; Ru 1.94 -0.42 11.67; Al 0.48 1.88 11.71; Al -2.31 1.32 11.64; Al 0.55 -2.88 11.64; Al 3.61 1.50 11.38; Al -2.47 -2.45 11.63; Ru -1.26 3.71 11.50; Al 3.94 4.20 -10.76; Ru -4.08 -0.50 11.58; Ru 5.45 2.09 -10.82; Ru 2.23 3.69 11.51; Ru 5.54 -2.19 -10.89; Al 3.44 -2.46 11.76; Al -5.03 4.23 -10.68; O -7.14 1.95 10.21; Ru 5.09 -0.53 11.61; Ru -6.37 2.03 -10.81; O -6.90 -2.72 10.34; Al 6.92 0.00 -10.73; Al -5.61 1.58 11.40; Ru -6.47 -2.09 -10.86; Ru -3.94 3.57 11.88; Al -5.35 -2.75 11.68; Al 6.42 -2.69 11.34; Ru 5.04 3.68 11.79; Al 7.04 4.15 -10.71; Al 6.55 1.56 11.81; Ru -6.96 -0.62 11.80; Ru -6.93 3.72 11.71"}, "notes_on_the_results": {"doubts": ["In r²SCAN, at the interface, the final single point has forces of up to 0.26 eV/Å, so the form may lie somewhat lower.", "In r²SCAN and RPBE, at the interface, the cell without the guest is magnetic, which may be an artefact."]}, "run_times": ["relaxations with the learned potential PET-MAD, which propose the guest's sites, 3 runs (128 to 234 atoms): 35 to 1,747 s each on 16 vCPUs (AMD EPYC).", "r²SCAN relaxation, 2 runs (128 atoms): 159 to 192 s each on 8 vCPUs (AMD EPYC, AMD EPYC 9755).", "r²SCAN single point, with a search for lower electronic states, in the DFT code, 10 runs (128 to 234 atoms): 33 to 351 s each on one H100.", "r²SCAN single point, with a search for lower electronic states, in the DFT code (128 atoms): 740 s on 16 vCPUs (Intel Xeon).", "PBEsol stresses of the perfect crystal, for its lattice, in the DFT code (2 atoms): 5 s on 16 vCPUs (AMD EPYC).", "PBEsol single point, with a search for lower electronic states, in the DFT code (128 atoms): 129 s on 16 vCPUs (Intel Xeon 6975P-C).", "PBEsol single point, with a search for lower electronic states, in the DFT code (128 atoms): 25 s on one H200.", "RPBE stresses of the perfect crystal, for its lattice, in the DFT code (2 atoms): 5 s on 16 vCPUs (AMD EPYC).", "RPBE single point, with a search for lower electronic states, in the DFT code (128 atoms): 163 s on 16 vCPUs (AMD EPYC).", "RPBE single point, with a search for lower electronic states, in the DFT code (128 atoms): 24 s on one H200.", "r²SCAN relaxation (234 atoms): 197 s on 16 vCPUs (AMD EPYC).", "r²SCAN relaxation, 13 runs (234 atoms): 15 to 150 s each on one H100.", "r²SCAN single point, with a search for lower electronic states, in the DFT code (234 atoms): 1,563 s on 32 vCPUs (AMD EPYC).", "PBEsol single point, with a search for lower electronic states, in the DFT code, 4 runs (234 atoms): 39 to 87 s each on one H100.", "PBEsol single point, with a search for lower electronic states, in the DFT code (234 atoms): 530 s on 32 vCPUs (Intel Xeon).", "RPBE single point, with a search for lower electronic states, in the DFT code, 4 runs (234 atoms): 51 to 73 s each on one H100.", "RPBE single point, with a search for lower electronic states, in the DFT code (234 atoms): 902 s on 32 vCPUs (AMD EPYC).", "r²SCAN relaxation, in which at least one calculation stopped for want of memory, 2 runs: 857 to 935 s each on 16 vCPUs (AMD EPYC, Intel Xeon).", "r²SCAN relaxation, 2 runs (234 atoms): 1,301 to 2,036 s each on 32 vCPUs (Intel Xeon)."]}